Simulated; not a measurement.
{"formula": "PtAu2Sn2Ge2", "space_group": "C2/m", "property": "plasma frequency and Fermi velocity", "method": {"name": "r²SCAN", "program": "The DFT code and BoltzTraP2 26.3.1", "known_error": "In our tests on 28 metals, its plasma frequencies missed the measured ones by 13% in the median and were mostly too high, most of all in the magnets Fe and FeSn, at 1.7 and 2.6 times the measured."}, "notes": ["BoltzTraP2 interpolated the bands from 1024 irreducible k-points. The sums over the Fermi surface are at 300 K, without spin–orbit coupling. The plasma frequency is Drude's, unscreened. All electrons are taken to have one mean free path λ, which isn't calculated. Correlations that make electrons heavier are left out."], "values": {"plasma_frequency_eV": 5.83, "rms_fermi_velocity_1e5_m_per_s": 9.07, "resistivity_times_mean_free_path_1e-16_ohm_m2": 14.0, "lowest_plasma_frequency_eV": 4.69, "highest_plasma_frequency_eV": 7.04, "resistivity_times_mean_free_path_along_best_axis_1e-16_ohm_m2": 10.4, "resistivity_times_mean_free_path_along_worst_axis_1e-16_ohm_m2": 20.2}, "structure": {"cell": {"a": 12.508, "b": 4.14, "c": 6.473, "beta": 120.15}, "sites": [["Pt", "2a", 0, 0, 0], ["Au", "4i", 0.2787, 0, 0.3301], ["Sn", "4i", 0.3662, 0, 0.0158], ["Ge", "4i", 0.0869, 0, 0.4451]], "relaxed_in": "r²SCAN", "starting_structure": "a calculated one from the Alexandria database"}, "ground_state": {"method": "r²SCAN", "program": "dft", "energy_above_hull_meV_per_atom": 58, "magnetic_order": "none"}, "notes_on_the_results": {"notes": ["The plasma frequency is 7.04 eV along b, 5.50 at 19° from c and 4.69 at 19° from the normal to the bc plane, with a root mean square of 5.83. On their own k-mesh, these sums have 0.33 states per eV and atom at the Fermi level.", "The resistivity times λ is 10.4 × 10⁻¹⁶ Ω m² along b, 14.6 at 17° from c and 20.2 at 17° from the normal to the bc plane, with a harmonic mean of 14.0."]}, "run_times": {"this_property": ["r²SCAN single point with band energies, 5 runs (7 atoms, 288 k-points): from 10 s (bands at 153 k-points) to 18 s (bands at 320 k-points) on 16 vCPUs (AMD EPYC), summing to 69 s.", "BoltzTraP2, band interpolation and Boltzmann transport, 3 runs (7 atoms, 5 bands): from 8 s (153 irreducible k-points) to 12 s (1,024 irreducible k-points) on 4 vCPUs (AMD EPYC), summing to 28 s.", "Together these used 20 vCPU-minutes."]}}